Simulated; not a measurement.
{"formula": "NbPd9Sb2", "space_group": "P4/mmm", "property": "optical response and colour of a metal", "method": {"name": "r²SCAN", "program": "dft", "known_error": "In our tests on 21 metals, its reflectance near 633 nm missed the measured one by 4 percentage points in the median, but by 19 to 28 in copper, TiN and AuAl₂, and in an earlier test by 38 in VN."}, "notes": ["The spectrum is that of independent particles, without local fields or spin–orbit coupling. The free electrons' damping isn't calculated, but taken as 0.1 eV. The transitions between bands are smeared by 0.1 eV, and their lifetimes, which would smooth peaks and dips, are left out.", "A reflectance is a flat surface's at normal incidence, and the colour is that of its mirror reflection in daylight. They and ε are means over polarisations. The film is free-standing and has that mean ε, and the sunlight is AM1.5G. The sphere is far smaller than the wavelength, and a value for a range is a mean over photon energy.", "The lowest plasmon is taken as the first energy at which ε₁ rises through zero with an ε₂ under 2, or under 5 if that zero is sharp."], "structure": {"cell": {"a": 3.98, "c": 12.124}, "sites": [["Nb", "1a", 0, 0, 0], ["Pd", "1c", 0.5, 0.5, 0], ["Pd", "2e", 0, 0.5, 0.5], ["Pd", "2h", 0.5, 0.5, 0.326], ["Pd", "4i", 0, 0.5, 0.1559], ["Sb", "2g", 0, 0, 0.3369]], "relaxed_in": "r²SCAN", "starting_structure": "a calculated one from the Alexandria database"}, "values": {"unscreened_plasma_energy_of_free_electrons_eV": 3.28, "least_unscreened_plasma_energy_over_polarisations_eV": 2.69, "polarisation_of_plasmon_and_onset": "across c", "lowest_plasmon_eV": null, "interband_onset_eV": null, "reflectance_percent": {"450 nm": 55, "550 nm": 60, "633 nm": 61, "650 nm": 60}, "permittivity_at_633_nm": {"ε1": -1.2, "ε2": 31}, "interband_ε2": {"0.5 eV": 58, "0.75 eV": 45, "1 eV": 43, "1.25 eV": 38, "1.5 eV": 35, "2 eV": 30, "3 eV": 17, "5 eV": 7.1}, "plasmonic_quality_−ε1/ε2_at_633_nm": 0.04, "colour_CIELAB": {"L*": 82, "a*": 0, "b*": 4, "C*": 4}, "sunlight_absorbed_by_an_opaque_piece_percent": 39, "daylight_through_a_10_nm_film_percent": 17, "width_of_hyperbolic_range_eV": 0.0, "absorption_of_a_small_sphere_in_water_um2_per_um3": {"400 to 700 nm": 13, "700 to 1350 nm": 3.9}, "mean_interband_ε2_from_800_to_2500_nm": 43}, "ground_state": {"method": "r²SCAN", "program": "dft", "energy_above_hull_meV_per_atom": 58, "magnetic_order": "none"}, "notes_on_the_results": {"notes": ["The free electrons' plasma energy is 3.28 eV (3.5 across c and 2.7 along c). The plasmon is given for light polarised across c, where the crystal conducts best. That polarisation's ε₁ first rises through zero at 0.77 eV, but with an ε₂ of 41 that is too damped to count as a plasmon. That polarisation has no plasmon up to 24 eV.", "For light polarised across c, the ε₂ of the transitions between bands is already over 1 at 0.3 eV, the lowest energy that is looked at, so no onset is given.", "At 633 nm, by axis, ε is −2.7 + 33i across c and 1.9 + 28i along c. Depending on the polarisation, it reflects 63% across c and 58% along c, a contrast of 5 points.", "The absorption of a small sphere of it in water has no strong, clear peak between 0.5 and 5 eV, but rises to 68 μm² per μm³ by 5 eV. The sphere's plasmon needs ε₁ near −3.5 and a small ε₂.", "From 1.00 eV to 1.49 eV, ε₁ is negative for one polarisation and positive for another, and that is the widest of several such stretches. But to count as hyperbolic it has to be larger in size than ε₂ in both, and no such range is 0.05 eV wide. Within that stretch it comes nearest at 1.36 eV, where ε is 9.9 + 44i across c and −5.3 + 31i along c."]}, "run_times": {"this_property": ["r²SCAN single point with independent-particle optics (12 atoms, 324 k-points, 162-point k-mesh for the optics, 213 bands, k·p interpolation between the k-points): 2.9 min on 4 vCPUs (Intel Xeon)."]}}